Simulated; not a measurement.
{"formula": "Nb2NiOsSn2", "space_group": "I-42d", "property": "electric field gradients and quadrupole couplings", "method": {"name": "r²SCAN", "program": "our DFT code", "known_error": "These runs use's own PAW data, which differ from the ground state's."}, "notes": ["The gradients are for atoms at rest. Vzz is the tensor's principal value of largest size. A coupling is the size of eQVzz/h, for the isotope's tabulated quadrupole moment Q (Stone, IAEA, INDC(NDS)-0833, 2021).", "Spin–orbit coupling is left out, which can move the gradients at and beside Os and Sn. In our tests it moved some heavy elements' by next to nothing, and Bi's in Bi₂Se₃ by over half.", "We haven't compared a gradient at Os with measurement, so the known error doesn't cover it.", "The remaining notes are on the crystal's structure and ground state.", "In an intermetallic compound, boride, carbide or silicide of a transition metal, the gap in r²SCAN can be too wide as well as too narrow."], "caution": "Some of these results are doubtful; see the notes after them.", "structure": {"cell": {"a": 6.11, "c": 12.181}, "sites": [["Nb", "8d", 0.2537, 0.25, 0.125], ["Ni", "4a", 0, 0, 0], ["Os", "4b", 0, 0, 0.5], ["Sn", "8d", 0.7656, 0.25, 0.125]], "relaxed_in": "r²SCAN", "starting_structure": "a calculated one from the Open Quantum Materials Database"}, "values": {"sites": {"Nb": {"Vzz_1e21_V_per_m2": 4.48, "asymmetry": 0.95, "isotope": "93Nb", "quadrupole_coupling_size_MHz": 34.6, "highest_NQR_line_MHz": 5.32}, "Ni": {"Vzz_1e21_V_per_m2": -0.74, "asymmetry": 0.0, "isotope": "61Ni", "quadrupole_coupling_size_MHz": 2.89, "highest_NQR_line_MHz": 1.45}, "Os": {"Vzz_1e21_V_per_m2": 3.18, "asymmetry": 0.0, "Vzz_axis": "along c", "isotope": "189Os", "quadrupole_coupling_size_MHz": 66.0, "highest_NQR_line_MHz": 33.0}, "Sn": {"Vzz_1e21_V_per_m2": 2.03, "asymmetry": 0.85}}}, "ground_state": {"method": "r²SCAN", "program": "our DFT code", "energy_above_hull_meV_per_atom": 0, "magnetic_order": "none"}, "notes_on_the_results": {"notes": ["By Löwdin's projections in our DFT code, Os's d orbitals hold 7.12 electrons, and dxy + dx²−y² − (dxz + dyz)/2 − dz² is +0.03, with z along the axis of Vzz. These counts move charge from anions to cations, so they compare only between sites with like neighbours, and to about 0.03 electron. A positive imbalance makes Vzz more positive, but uneven p orbitals, which aren't counted, often outweigh it.", "The gradient at Ni is less sure than the known error says. In our repeats of gradients over 0.3 × 10²¹ V/m² that passed our other checks, our DFT code's and VASP's sizes differed by over a quarter at 17 of 48 sites of Ni, against 4% of the sites of most other elements.", "Where the asymmetry is near 1, Vzz's sign and axis say little."]}, "run_times": {"this_property": ["Our DFT code, r²SCAN single point with electric field gradients (12 atoms, 200 k-points): 59 s on 4 vCPUs (Intel Xeon).", "Our DFT code, r²SCAN single point (12 atoms, 200 k-points): 34 s on 4 vCPUs (Intel Xeon).", "Together these used 6.2 vCPU-minutes."]}}